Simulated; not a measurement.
{"formula": "CaAg3Rh4O12", "space_group": "Im-3", "property": "magnetic ordering temperature, exchange couplings and magnons", "method": {"name": "r²SCAN linear response, with a classical Monte Carlo", "program": "The DFT code and UppASD 6.0.2"}, "notes": ["These values belong to the calculated collinear order, which may well not be the real one, and another order would have others.", "The spins are turned slightly, with all the electrons free to relax, and the energy is mapped on E = −Σ J e·e over pairs of unit vectors, so a positive J favours parallel spins.", "The Curie–Weiss temperature is much rougher than an ordering temperature, and can have the wrong sign where couplings compete.", "A coupling's neighbours are the number of such pairs that an atom of its first site has, on average.", "The remaining notes are on the crystal's structure and ground state.", "Without a U, r²SCAN can turn an insulating oxide or halide with moments into a metal.", "r²SCAN can give a metal moments that are too large, or that the real one lacks, and can choose the wrong order."], "caution": "Some of these results are doubtful; see the notes after them.", "values": {"curie_temperature_K": 25, "mean_field_temperature_K": 37, "curie_weiss_temperature_K": 37, "model_keeps_the_order": true, "magnon_bandwidth_meV": 181, "spin_wave_stiffness_meV_Å2": 196, "exchange_stiffness_pJ_per_m": 0.32, "mean_spins_with_what_they_induce_μB": {"Rh": 0.22}, "chief_couplings": [{"pair": "Rh–Rh", "distance_Å": 3.79, "neighbours": 6, "J_meV": 1.91}, {"pair": "Rh–Rh", "distance_Å": 5.35, "neighbours": 12, "J_meV": -0.21}, {"pair": "Rh–Rh", "distance_Å": 6.56, "neighbours": 6, "J_meV": -0.1}, {"pair": "Rh–Rh", "distance_Å": 6.56, "neighbours": 2, "J_meV": 0.09}, {"pair": "Rh–Rh", "distance_Å": 7.57, "neighbours": 6, "J_meV": 0.18}, {"pair": "Rh–Rh", "distance_Å": 8.46, "neighbours": 24, "J_meV": -0.04}, {"pair": "Rh–Rh", "distance_Å": 9.27, "neighbours": 24, "J_meV": 0.04}]}, "structure": {"cell": {"a": 7.571}, "sites": [["Ag", "6b", 0, 0.5, 0.5], ["Ca", "2a", 0, 0, 0], ["Rh", "8c", 0.25, 0.25, 0.25], ["O", "24g", 0, 0.1748, 0.2959]], "relaxed_in": "r²SCAN", "starting_structure": "a calculated one from the Open Quantum Materials Database"}, "ground_state": {"method": "r²SCAN", "program": "dft", "energy_above_hull_meV_per_atom": 24, "magnetic_order": "ferromagnetic", "kind_of_order_is_decided_in_this_method": false}, "notes_on_the_results": {"notes": ["No d or f shell in it has a moment of over 0.25 μB, so the model takes the atoms with the largest moments for its spins. Such moments needn't act as rigid spins, so its temperatures may be far off.", "An oxide or a halide without a gap is often a false metal, whose couplings can be far from the real crystal's.", "In this calculation it is a metal.", "All of one atom's couplings add up to: Rh +9.48 meV. The model fades them out between 12 and 24 Å, and each sum is of the faded ones, though the chief couplings are given whole.", "In the model this order is stable against every small turn, so no spiral, canting or other order lies lower.", "Moments this small change their size as they turn, which the model leaves out, so the temperatures may be wrong by a factor of two or more. Couplings that oppose this order cancel 34% of those that favour it. The Monte Carlo's figure is sensitive to errors in that share.", "The magnons are from linear spin-wave theory without anisotropy. The higher magnons would be broadened by the electrons' spin flips. The model holds these small moments at a fixed size, so its magnons may be far off.", "The response is on a k-mesh of 512 points, with a smearing of 0.1 eV.", "A metal's distant couplings converge slowly. In our test on 142 metals of up to 16 atoms, by the force theorem, a k-mesh 1.5 times as fine, with the couplings faded out by 36 Å, changed the mean-field temperature by a median 1%. It changed those stiffnesses and magnon speeds that we would give as values by a median 3%, and one in ten by over 14%, and it reversed the order's stability against small turns in 9 of the metals.", "The remaining notes are on the crystal's structure and ground state.", "The magnetic order is undecided, since the lowest states are too close to rank with confidence."]}, "run_times": {"this_property": ["r²SCAN single point (20 atoms, 4×4×4 k-mesh, spin-polarised, light settings): 11 s on 4 vCPUs (AMD EPYC).", "r²SCAN single point with exchange couplings (20 atoms, 8×8×8 k-mesh, spin-polarised): 16 min on 8 vCPUs (Intel Xeon).", "UppASD, classical Heisenberg Monte Carlo temperature scan with the model's ground state and spin waves (4 spins and 2,088 couplings per cell, supercells of some thousands of spins): 5.6 min on 2 vCPUs (AMD EPYC).", "Together these used 2.4 vCPU-hours."]}}